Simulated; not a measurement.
{"formula": "Ba2AgSn", "space_group": "P2_1/m", "property": "optical response and colour of a metal", "method": {"name": "r²SCAN", "program": "dft", "known_error": "In our tests on 21 metals, its reflectance near 633 nm missed the measured one by 4 percentage points in the median, but by 19 to 28 in copper, TiN and AuAl₂, and in an earlier test by 38 in VN."}, "notes": ["The spectrum is that of independent particles, without local fields or spin–orbit coupling. The free electrons' damping isn't calculated, but taken as 0.1 eV. The transitions between bands are smeared by 0.1 eV, and their lifetimes, which would smooth peaks and dips, are left out.", "A reflectance is a flat surface's at normal incidence, and the colour is that of its mirror reflection in daylight. They and ε are means over polarisations. The film is free-standing and has that mean ε, and the sunlight is AM1.5G. The sphere is far smaller than the wavelength, and a value for a range is a mean over photon energy.", "r²SCAN puts the filled d bands of Ag too high, so any transitions from them begin too low, in a true metal by some tenths of an eV.", "The lowest plasmon is taken as the first energy at which ε₁ rises through zero with an ε₂ under 2, or under 5 if that zero is sharp. The strongest peak of energy loss can lie far higher. Over 8 eV ε₁ often grazes zero, so the plasmon can be many eV wide, and another zero could have counted. Its energy hasn't been tested against measurement."], "structure": {"cell": {"a": 6.791, "b": 5.04, "c": 9.679, "beta": 110.58}, "sites": [["Ba", "2e", 0.2063, 0.25, 0.4264], ["Ba", "2e", 0.7118, 0.25, 0.9345], ["Ag", "2e", 0.1787, 0.25, 0.7763], ["Sn", "2e", 0.6404, 0.25, 0.2835]], "relaxed_in": "r²SCAN", "starting_structure": "a calculated one from the Alexandria database"}, "values": {"unscreened_plasma_energy_of_free_electrons_eV": 2.02, "least_unscreened_plasma_energy_over_polarisations_eV": 1.5, "polarisation_of_plasmon_and_onset": "in the direction in which the crystal conducts best", "lowest_plasmon_eV": 8.67, "interband_onset_eV": null, "reflectance_percent": {"450 nm": 41, "550 nm": 42, "633 nm": 41, "650 nm": 41}, "permittivity_at_633_nm": {"ε1": 2.2, "ε2": 11}, "interband_ε2": {"0.5 eV": 5.5, "0.75 eV": 13, "1 eV": 20, "1.25 eV": 19, "1.5 eV": 15, "2 eV": 11, "3 eV": 6.8, "5 eV": 4.9}, "colour_CIELAB": {"L*": 70, "a*": 0, "b*": 2, "C*": 2}, "sunlight_absorbed_by_an_opaque_piece_percent": 56, "daylight_through_a_10_nm_film_percent": 40, "width_of_hyperbolic_range_eV": 0.0, "absorption_of_a_small_sphere_in_water_um2_per_um3": {"400 to 700 nm": 24, "700 to 1350 nm": 7.2}, "mean_interband_ε2_from_800_to_2500_nm": 16}, "ground_state": {"method": "r²SCAN", "program": "dft", "energy_above_hull_meV_per_atom": 79, "magnetic_order": "none"}, "notes_on_the_results": {"notes": ["The free electrons' plasma energy is 2.02 eV (2.7 along b, 1.6 at 30° from a and 1.5 at 51° from c). The plasmon is given for light polarised in the direction in which the crystal conducts best. That polarisation's ε₁ first rises through zero at 0.55 eV, but with an ε₂ of 16 that is too damped to count as a plasmon. The lowest zero that is sharp, or has little loss, is the plasmon at 8.67 eV.", "Up to 8 eV, the mean ε₂ of the transitions between bands has a local peak of 22 at 1.1 eV. For light polarised in the direction in which the crystal conducts best, the ε₂ of the transitions between bands is already over 1 at 0.3 eV, the lowest energy that is looked at, so no onset is given. A clear window, in which it stays under 1 just above the plasmon, is looked for only where the plasmon lies under 5 eV.", "At 633 nm, depending on the polarisation, the reflectance runs from 38 to 45%, a contrast of 7 points.", "The absorption of a small sphere of it in water has no strong, clear peak between 0.5 and 5 eV, but rises to 89 μm² per μm³ by 5 eV. The sphere's plasmon needs ε₁ near −3.5 and a small ε₂.", "From 2.75 eV to 4.46 eV, ε₁ is negative for one polarisation and positive for another, and that is the widest of several such stretches. But to count as hyperbolic it has to be larger in size than ε₂ in both, and no such range is 0.05 eV wide. Within that stretch it comes nearest at 3.16 eV, where ε is −3.6 + 6.4i at 20° from a and 2.7 + 4.6i at 41° from c."]}, "run_times": {"this_property": ["r²SCAN single point with independent-particle optics (8 atoms, 200 k-points, 156 bands, k·p interpolation between the k-points): 3.3 min on 4 vCPUs (Intel Xeon)."]}}